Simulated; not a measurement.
{"formula": "LiH", "space_group": "Fm-3m", "property": "the electronic and static permittivities, Born charges and optical vibrations at Γ", "method": {"name": "the dielectric response, starting from the crystal as relaxed in HSE06+D3", "program": "our DFT code", "run_in": "HSE06+D3", "as_run": ["Our DFT code calculated the response to a field and the vibrations at Γ by perturbation theory in HSE06+D3, for the relaxed crystal."], "by_quantity": ["birefringence: HSE06+D3, of the electrons alone, at long wavelengths; in size", "refractive index: HSE06+D3, of the electrons alone, at long wavelengths"], "in_general": "Perturbation theory gives the electronic permittivity and, except in most magnets, the Born charges. Where it can't take the ground state's functional, another stands in. Harmonic vibrations give the ions' part. Against measurements, r²SCAN's electronic permittivity was typically 5% off (HSE06's 2%), at worst 31% high or 66% low, and the top frequency 3%. Across 120 crystals, r²SCAN's static permittivity was typically 4% off below 20, and 21% above. Our DFT code gives the electrons' response and force constants. A repeat uses VASP. Our own scripts take slopes where runs give only forces or Berry phases, impose symmetry and sum rules, find the modes, and apply Gonze and Lee's formulas."}, "notes": ["Our DFT code calculated the response to a field and the vibrations at Γ by perturbation theory in HSE06+D3, for the relaxed crystal."], "values": {"electronic_permittivity": 4.13, "static_permittivity": 11.7, "refractive_index": 2.033, "birefringence": 0, "lowest_optical_vibration_at_Γ_in_cm⁻¹": 717, "highest_vibration_at_Γ_without_the_longitudinal_shift_in_cm⁻¹": 717, "highest_vibration_at_Γ_with_the_longitudinal_shift_in_cm⁻¹": 1206}, "structure": {"cell": {"a": 3.849}, "sites": [["Li", "4a", 0, 0, 0], ["H", "4b", 0.5, 0.5, 0.5]], "relaxed_in": "HSE06+D3", "starting_structure": "a measured one, of the deuterated compound, from the Crystallography Open Database"}, "notes_on_the_results": {"notes": ["Electronic permittivity ε∞, with the ions held: 4.13. Well below the gap and above the vibrations, the mean gives a refractive index of 2.033.", "Born charges in e, as means over directions: Li +1.00, H −1.00.", "Static permittivity, with the ions free and the cell held: 11.7. The ions' part comes from the vibration at 717 cm⁻¹, whose kinetic energy is 87% H and 13% Li.", "Optical vibrations at Γ, without the longitudinal shift, in cm⁻¹: 717* (×3). Those marked * are infrared-active. With the field that a long polar wave brings, the highest frequency in any direction is 1206 cm⁻¹."]}, "run_times": {"this_calculation": ["Our DFT code, HSE06+D3 DFPT Γ-point phonons with their ground state (2 atoms, 9×9×9 k-mesh): 7 s on 16 vCPUs (Intel Xeon).", "Our DFT code, HSE06 single point (2 atoms, 6×6×6 k-mesh): 1 s on 16 vCPUs (Intel Xeon).", "Our DFT code, HSE06 DFPT permittivity and Born charges with their ground state (2 atoms, 6×6×6 k-mesh, 10×10×10 k-mesh for the field's response in a reduced basis, 5×5×5 k-mesh for the exact exchange in that response): 6 s on 16 vCPUs (Intel Xeon).", "Together these used 3.7 vCPU-minutes."]}}